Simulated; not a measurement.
{"formula": "Hf2FeNiBi2", "space_group": "I-42d", "property": "band gap under pressure", "method": {"name": "r²SCAN, from cells of slightly less and more volume with the shape and atoms relaxed, at 0 K", "program": "dft", "known_error": "In our tests of r²SCAN on nine mostly stiff crystals without moments, the gap's dE/d ln V was on average 1.0 eV from the measured one and its dE/dP 7 meV per GPa, though a soft crystal's error per GPa can be many times that."}, "notes": ["The slopes leave out spin–orbit coupling, which can change them.", "The remaining notes are on the crystal's structure and ground state.", "r²SCAN puts the magnetic metals Cr, Fe and Co too low in energy beside many of their compounds, so one that has been made can seem unstable, most of all where that element is among its competing phases."], "caution": "Some of these results are doubtful; see the notes after them.", "structure": {"cell": {"a": 6.181, "c": 12.339}, "sites": [["Hf", "8d", 0.2431, 0.25, 0.125], ["Fe", "4a", 0, 0, 0], ["Ni", "4b", 0, 0, 0.5], ["Bi", "8d", 0.7517, 0.25, 0.125]], "relaxed_in": "r²SCAN", "starting_structure": "a calculated one from the Open Quantum Materials Database"}, "values": {"gap_slope_with_pressure_meV_per_GPa": 2.9, "gap_slope_with_log_volume_eV": -0.38, "least_direct_gap_slope_with_log_volume_eV": -0.82, "hydrostatic_bulk_modulus_GPa": 131}, "ground_state": {"method": "r²SCAN", "program": "dft", "energy_above_hull_meV_per_atom": 69, "band_gap_eV": 0.71, "band_gap_with_spin_orbit_eV": 0.69, "magnetic_order": "none"}, "notes_on_the_results": {"notes": ["With 2% less and more volume (steps of 0.02 in ln V), and the shape and atoms relaxed, the pressure changes by +2.73 and −2.49 GPa, which is a bulk modulus of 131 GPa. Each 1% of volume changes a by 0.34% and c by 0.33%.", "The r²SCAN gap changes by +7 meV when squeezed and by −8 meV when stretched, so dE/d ln V is −0.38 eV and dE/dP is 2.9 meV per GPa.", "The least direct gap changes by +15 meV when squeezed and by −18 meV when stretched, so its dE/d ln V is −0.82 eV and its dE/dP is 6.3 meV per GPa.", "A slope of under 1 eV in the volume is within the method's error, so even its sign is unsure.", "The remaining notes are on the crystal's structure and ground state.", "Spin–orbit coupling narrows the gap in r²SCAN little, if at all. In our tests on such compounds of Pb, Bi or Po, that gap was typically 20 to 30% narrower than HSE06's, which may itself be too wide."]}, "run_times": {"this_property": ["r²SCAN relaxation in a fixed cell, 5 runs (12 atoms, 144 k-points): from 8 s (1 step) to 16 s (4 steps) on 16 vCPUs (AMD EPYC), summing to 64 s.", "r²SCAN single point with band energies, 3 runs (12 atoms, 5×5×5 k-mesh, bands at 32 k-points): 32 to 33 s each on 4 vCPUs (AMD EPYC), summing to 97 s.", "Together these used 24 vCPU-minutes."]}}